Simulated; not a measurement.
{"formula": "BaSm2CoO5", "space_group": "Immm", "property": "band gap and magnetic moments under pressure", "method": {"name": "r²SCAN+U (U = 2.3 eV on Co), from cells of slightly less and more volume with the shape and atoms relaxed, at 0 K", "program": "our DFT code", "known_error": "In our tests of r²SCAN on nine mostly stiff crystals without moments, the gap's dE/d ln V was on average 1.0 eV from the measured one and its dE/dP 7 meV per GPa, though a soft crystal's error per GPa can be many times that, and those tests say nothing of a magnet's slopes; none of those tests used our PAW files with 4f in the core."}, "notes": ["With 4f held in the core, the band edges are those of the other electrons, and the real crystal may have a 4f level between them.", "The remaining notes are on the crystal's structure and ground state.", "Sm is calculated as trivalent, with its 4f electrons held in the core, so their moment and levels are left out. Its PAW file is pslibrary's, regenerated with an added f projector that was set by agreement with VASP.", "Sm's empty 4f level may really lie below the conduction band, and narrow the gap.", "In our tests on oxides, the gap in r²SCAN with a U missed measured ones by 0.5 eV on average, and was about as often too wide as too narrow.", "r²SCAN+U can choose the wrong magnetic order, or give one to a crystal that really has none."], "structure": {"cell": {"a": 3.79, "b": 5.889, "c": 11.718}, "sites": [["Ba", "2a", 0, 0, 0], ["Sm", "4j", 0.5, 0, 0.2969], ["Co", "2c", 0.5, 0.5, 0], ["O", "2d", 0.5, 0, 0.5], ["O", "8l", 0, 0.2421, 0.3523]], "relaxed_in": "r²SCAN+U (U = 2.3 eV on Co)", "starting_structure": "a measured one from the Crystallography Open Database"}, "values": {"gap_slope_with_pressure_meV_per_GPa": -31.6, "gap_slope_with_log_volume_eV": 4.28, "least_direct_gap_slope_with_log_volume_eV": 4.28, "log_moment_slope_with_log_volume": 0.05, "hydrostatic_bulk_modulus_GPa": 136}, "ground_state": {"method": "r²SCAN+U", "program": "our DFT code", "energy_above_hull_meV_per_atom": 0, "band_gap_eV": 2.28, "magnetic_order_without_4f_moments": "antiferromagnetic"}, "notes_on_the_results": {"notes": ["With 2% less and more volume (steps of 0.02 in ln V), and the shape and atoms relaxed, in the same magnetic order, the pressure changes by +2.84 and −2.60 GPa, which is a bulk modulus of 136 GPa. Each 1% of volume changes a by 0.30%, b by 0.37% and c by 0.33%.", "The r²SCAN+U gap changes by −87 meV when squeezed and by +85 meV when stretched, so dE/d ln V is 4.28 eV and dE/dP is −31.6 meV per GPa.", "The gap stays direct, so the least direct gap has nearly the same slope.", "The integral of the spin density's size, which is 0.33 μB per atom, changes by −0.11% when squeezed and by +0.10% when stretched, so d ln m/d ln V is 0.05."]}, "run_times": {"this_property": ["Our DFT code, r²SCAN+U relaxation in a fixed cell, 7 runs (18 atoms, 162 k-points, spin-polarised): from 24 s (1 step) to 48 s (5 steps) on 16 vCPUs (AMD EPYC), summing to 3.9 min.", "Our DFT code, r²SCAN+U single point with band energies, 3 runs (18 atoms, 162 k-points, spin-polarised): from 23 s (bands at 48 k-points) to 36 s (bands at 51 k-points) on 16 vCPUs, summing to 90 s.", "Together these used 87 vCPU-minutes."]}}